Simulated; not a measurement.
{"material": "amorphous LuTbO₃ on GaN", "family": "amorphous insulators on GaN and silicon carbide", "design": {"channel": "GaN", "host": "Tb", "guest": "Lu", "share": 0.5, "nitrogen": 0}, "what": "one cell of amorphous LuTbO₃", "formula": "Lu20Tb20O60", "method": "Quenched from the melt with the learned potential PET-MAD, which also gave the vibrations, and relaxed with its cell in r²SCAN (our DFT code). The gap with vibrations is from one snapshot, so its difference from the gap at rest is noisy. A gap is at Γ. It passes over one filled level for every 20 anions, and up to as many empty ones that are spread over fewer than ten atoms. The optical permittivity is from r²SCAN in VASP.", "check_against_measurements": {"summary": "Barriers for holes were compared with 18 photoemission values from three groups, mostly of simple oxides on GaN. A change of insulator within one group's values was 0.63 eV off, against 1.03 eV for predicting no change, but among the metal oxides alone it was hardly better than predicting no change. Barriers for electrons failed the same check (1.6 eV off, no better than no change), and oxynitrides, the interface's own dipole and the other properties are unchecked.", "properties": {"barrier for holes": {"bar": "missed, with an error in a change of 0.63 eV, where 0.5 was allowed and predicting no change gives 1.03", "least_change_taken_as_resolved": "0.65 eV"}}, "failed": {"barrier for electrons": "an error in a change of 1.63 eV, against a bar of 0.50 and 1.60 for predicting no change"}}, "known_limit": "Against 12 measured cases on GaN and SiC, ten of this method's conduction edges were within about 0.8 eV, as often high as low. MgO's was about 3 eV too low, and that of an oxide of Al and Ti 1.5 eV too high. So a change in the barrier for electrons between insulators was no better than predicting none. Where our DFT code holds a lanthanide's 4f shell in the core, it uses pslibrary's PAW files with an added f projector. That projector was set by agreement with VASP, so a repeat in VASP isn't wholly independent.", "caveats": ["The learned potential treated Tb as Y. DFT has Tb with its 4f shell in the core, so the edges leave out any 4f levels.", "By our own rule, a cell is partly crystallised if its cations' strongest Bragg peak is over half a perfect crystal's. Glassy ones have 0.15 to 0.4 of it, and some lie between.", "The hybrid's gaps of these glasses can miss those of real films by about 2 eV either way. Silica's is 9.9 eV against a measured 8.9 (Afanas'ev and Stesmans, 2000), and MgO's barriers on GaN are 2.3 eV for holes and 0.1 for electrons, against a measured 1.2 and 2.8 (Supardan and colleagues, 2019)."], "quench_ps": 13.8, "partly_crystallised": false, "density_g_cm3": 8.481, "optical_permittivity_zz": 3.722, "gap_ev": {"r2scan": 3.69, "hse06": 4.807, "dielectric_dependent_pbe0": 5.71, "dielectric_dependent_pbe0_with_vibrations": 5.541}, "cations": {"Lu": {"anions_around": 5.8, "median_bond_angstrom": 2.212}, "Tb": {"anions_around": 6.3, "median_bond_angstrom": 2.305}}, "largest_force_left_ev_angstrom": 0.024, "structure_from_learned_potential": {"lattice_angstrom": [[11.397, 0.0, 0.0], [0.0, 11.397, 0.0], [0.0, 0.0, 11.397]], "sites_fractional": [["O", 0.9928, 0.9418, 0.9008], ["Tb", 0.7224, 0.657, 0.8525], ["O", 0.5917, 0.1999, 0.0014], ["O", 0.3116, 0.2509, 0.2423], ["Lu", 0.6539, 0.2682, 0.3972], ["Tb", 0.8692, 0.7402, 0.4113], ["O", 0.8145, 0.1948, 0.3184], ["Tb", 0.0317, 0.6172, 0.1696], ["O", 0.4624, 0.7378, 0.4974], ["O", 0.7284, 0.6625, 0.5224], ["Lu", 0.3686, 0.9067, 0.5505], ["O", 0.7998, 0.4128, 0.7309], ["Tb", 0.5832, 0.5702, 0.4294], ["O", 0.5415, 0.1487, 0.2913], ["O", 0.5167, 0.0183, 0.7988], ["Lu", 0.4799, 0.6473, 0.1711], ["Lu", 0.1323, 0.4493, 0.4796], ["Lu", 0.3689, 0.1621, 0.4015], ["O", 0.9128, 0.7742, 0.2273], ["Lu", 0.8316, 0.513, 0.5812], ["O", 0.8738, 0.7506, 0.7564], ["O", 0.9001, 0.4962, 0.2308], ["Tb", 0.1163, 0.1843, 0.1949], ["Lu", 0.7536, 0.1645, 0.1382], ["O", 0.4472, 0.4652, 0.1233], ["O", 0.3477, 0.8255, 0.7246], ["O", 0.9369, 0.11, 0.1028], ["O", 0.176, 0.5193, 0.06], ["O", 0.5478, 0.2707, 0.7577], ["Tb", 0.72, 0.8014, 0.1397], ["Tb", 0.331, 0.9015, 0.1673], ["O", 0.725, 0.8765, 0.4043], ["Lu", 0.5007, 0.8487, 0.8733], ["O", 0.6686, 0.8027, 0.9579], ["O", 0.1321, 0.7125, 0.8235], ["O", 0.9619, 0.3781, 0.5268], ["O", 0.4155, 0.5414, 0.3336], ["O", 0.0944, 0.7687, 0.0616], ["O", 0.7238, 0.9857, 0.1874], ["Tb", 0.7539, 0.4817, 0.1113], ["Lu", 0.4646, 0.4774, 0.9401], ["Lu", 0.7036, 0.3092, 0.8663], ["Lu", 0.9057, 0.3562, 0.3474], ["O", 0.5089, 0.5077, 0.5943], ["O", 0.2091, 0.8172, 0.4791], ["O", 0.2682, 0.0687, 0.5365], ["Tb", 0.0026, 0.935, 0.1494], ["O", 0.3102, 0.2979, 0.7569], ["Lu", 0.6449, 0.8234, 0.5805], ["Tb", 0.4889, 0.273, 0.1426], ["O", 0.3366, 0.8676, 0.9746], ["O", 0.8255, 0.3087, 0.0146], ["O", 0.2543, 0.0926, 0.8248], ["O", 0.8171, 0.1624, 0.8044], ["O", 0.3213, 0.5366, 0.8348], ["O", 0.66, 0.626, 0.2252], ["O", 0.1768, 0.0084, 0.1483], ["Tb", 0.1836, 0.1838, 0.672], ["Lu", 0.8958, 0.2551, 0.6604], ["O", 0.3662, 0.3115, 0.9831], ["O", 0.4553, 0.6598, 0.9845], ["O", 0.7534, 0.1889, 0.5403], ["Lu", 0.4246, 0.3496, 0.6235], ["O", 0.5262, 0.8376, 0.1902], ["O", 0.0078, 0.0269, 0.327], ["Tb", 0.1992, 0.3742, 0.9007], ["O", 0.6621, 0.338, 0.2096], ["Lu", 0.5728, 0.9636, 0.3215], ["Tb", 0.8421, 0.0386, 0.4453], ["O", 0.1564, 0.5623, 0.3232], ["Tb", 0.1984, 0.9206, 0.8454], ["O", 0.262, 0.3152, 0.5197], ["O", 0.5401, 0.9768, 0.5267], ["O", 0.0523, 0.2794, 0.7835], ["Tb", 0.2692, 0.4424, 0.2155], ["O", 0.0883, 0.3346, 0.3159], ["O", 0.1074, 0.272, 0.0309], ["Lu", 0.9766, 0.7531, 0.9134], ["O", 0.734, 0.4345, 0.439], ["Tb", 0.0985, 0.7265, 0.6256], ["O", 0.9479, 0.8677, 0.5216], ["O", 0.1063, 0.917, 0.6785], ["O", 0.2379, 0.5917, 0.5661], ["O", 0.3043, 0.7174, 0.2005], ["O", 0.8586, 0.6373, 0.0102], ["Tb", 0.1053, 0.9771, 0.4816], ["Lu", 0.4243, 0.1728, 0.8659], ["Tb", 0.3985, 0.6418, 0.678], ["Lu", 0.2942, 0.6746, 0.3925], ["O", 0.577, 0.7285, 0.7405], ["Lu", 0.9603, 0.1975, 0.9402], ["O", 0.6511, 0.4861, 0.9329], ["O", 0.3773, 0.9755, 0.3443], ["O", 0.5066, 0.2292, 0.5132], ["O", 0.7514, 0.9645, 0.638], ["Tb", 0.2576, 0.6758, 0.9749], ["Lu", 0.9187, 0.9462, 0.715], ["O", 0.9889, 0.1036, 0.5884], ["Tb", 0.618, 0.1053, 0.6561], ["O", 0.9813, 0.613, 0.5204]]}, "structure_after_r2scan": {"lattice_angstrom": [[11.398, -0.17, 0.055], [-0.17, 11.654, 0.086], [0.055, 0.086, 11.262]], "sites_fractional": [["O", 0.9855, 0.9244, 0.9086], ["Tb", 0.7122, 0.6664, 0.8501], ["O", 0.5899, 0.2005, 0.0024], ["O", 0.3129, 0.2431, 0.2464], ["Lu", 0.6621, 0.2672, 0.3962], ["Tb", 0.8653, 0.7462, 0.4114], ["O", 0.824, 0.2008, 0.3113], ["Tb", 0.0517, 0.6272, 0.1879], ["O", 0.4582, 0.74, 0.4999], ["O", 0.7235, 0.6627, 0.5264], ["Lu", 0.3658, 0.9035, 0.5574], ["O", 0.8065, 0.4073, 0.726], ["Tb", 0.585, 0.566, 0.4281], ["O", 0.5514, 0.1454, 0.2888], ["O", 0.5101, 0.0207, 0.8015], ["Lu", 0.4744, 0.6488, 0.1735], ["Lu", 0.1404, 0.4408, 0.488], ["Lu", 0.3772, 0.1544, 0.4016], ["O", 0.9173, 0.7787, 0.2248], ["Lu", 0.8317, 0.5124, 0.5769], ["O", 0.8744, 0.7494, 0.7556], ["O", 0.9089, 0.5031, 0.2225], ["Tb", 0.118, 0.177, 0.1961], ["Lu", 0.7499, 0.1641, 0.1366], ["O", 0.4498, 0.4654, 0.1286], ["O", 0.3407, 0.8205, 0.7307], ["O", 0.9326, 0.1122, 0.0921], ["O", 0.1784, 0.5225, 0.0688], ["O", 0.5518, 0.2657, 0.7545], ["Tb", 0.719, 0.8021, 0.1356], ["Tb", 0.3215, 0.8961, 0.1685], ["O", 0.7231, 0.8782, 0.4019], ["Lu", 0.4965, 0.8522, 0.8715], ["O", 0.6638, 0.8123, 0.9529], ["O", 0.1272, 0.6968, 0.8226], ["O", 0.9624, 0.3835, 0.5216], ["O", 0.4122, 0.5444, 0.3369], ["O", 0.1009, 0.7689, 0.0568], ["O", 0.725, 0.9864, 0.1859], ["Tb", 0.7529, 0.489, 0.1115], ["Lu", 0.4661, 0.4794, 0.9441], ["Lu", 0.7033, 0.3144, 0.863], ["Lu", 0.9161, 0.3617, 0.3373], ["O", 0.5052, 0.5085, 0.5989], ["O", 0.2082, 0.8162, 0.4786], ["O", 0.2732, 0.0646, 0.5402], ["Tb", 0.9975, 0.9376, 0.1291], ["O", 0.3151, 0.2921, 0.7594], ["Lu", 0.6395, 0.8235, 0.5753], ["Tb", 0.4901, 0.2755, 0.1451], ["O", 0.338, 0.8622, 0.9767], ["O", 0.8226, 0.3191, 0.0165], ["O", 0.2534, 0.0892, 0.8315], ["O", 0.816, 0.1719, 0.8075], ["O", 0.3212, 0.5317, 0.8369], ["O", 0.6556, 0.6298, 0.2267], ["O", 0.175, 0.0079, 0.1247], ["Tb", 0.1861, 0.1772, 0.6743], ["Lu", 0.9006, 0.2532, 0.6564], ["O", 0.3684, 0.3129, 0.9855], ["O", 0.4583, 0.6584, 0.9832], ["O", 0.7608, 0.1848, 0.5372], ["Lu", 0.4314, 0.3456, 0.6234], ["O", 0.5222, 0.8347, 0.1899], ["O", 0.0157, 0.0315, 0.3187], ["Tb", 0.2043, 0.3739, 0.8974], ["O", 0.6626, 0.3416, 0.2116], ["Lu", 0.5721, 0.9621, 0.3171], ["Tb", 0.8475, 0.0411, 0.4375], ["O", 0.1606, 0.5534, 0.3341], ["Tb", 0.1921, 0.9204, 0.859], ["O", 0.266, 0.311, 0.5225], ["O", 0.5373, 0.9773, 0.5254], ["O", 0.0573, 0.2828, 0.7789], ["Tb", 0.2658, 0.4341, 0.2202], ["O", 0.0963, 0.333, 0.3146], ["O", 0.1073, 0.2805, 0.0369], ["Lu", 0.9744, 0.7402, 0.9162], ["O", 0.7325, 0.4363, 0.4361], ["Tb", 0.0956, 0.725, 0.6285], ["O", 0.9445, 0.8749, 0.5199], ["O", 0.1044, 0.9144, 0.6834], ["O", 0.2327, 0.5902, 0.5719], ["O", 0.2951, 0.7145, 0.2058], ["O", 0.8349, 0.6509, 0.0105], ["Tb", 0.108, 0.9757, 0.4797], ["Lu", 0.4259, 0.1737, 0.8697], ["Tb", 0.3955, 0.6397, 0.6811], ["Lu", 0.2952, 0.6721, 0.3999], ["O", 0.5693, 0.7352, 0.7376], ["Lu", 0.956, 0.2191, 0.9428], ["O", 0.651, 0.4873, 0.9266], ["O", 0.3755, 0.977, 0.3393], ["O", 0.5123, 0.2298, 0.5108], ["O", 0.748, 0.9601, 0.6432], ["Tb", 0.2576, 0.6721, 0.9697], ["Lu", 0.9158, 0.9375, 0.718], ["O", 0.9941, 0.1036, 0.587], ["Tb", 0.6205, 0.1013, 0.6573], ["O", 0.9751, 0.6223, 0.5169]]}, "run_times": ["r²SCAN and HSE06 on the channel's crystal in our DFT code (4 atoms): 11 s on 16 vCPUs (Intel Xeon).", "melt, quench and vibrations of the glass with PET-MAD, 6 runs (100 atoms): 1,041 to 2,554 s each on 4 vCPUs (AMD EPYC).", "r²SCAN relaxation of the glass in our DFT code, 6 runs (100 atoms): 253 to 709 s each on 16 vCPUs (Intel Xeon).", "levels of the glass in our DFT code, once with HSE06 and twice with dielectric-dependent PBE0, 6 runs (100 atoms): 587 to 785 s each on 16 vCPUs (Intel Xeon).", "melt and quench of the insulator on the channel with PET-MAD, 10 runs (282 atoms): 692 to 1,531 s each on 16 vCPUs (AMD EPYC, Intel Xeon).", "r²SCAN relaxation of the stack in our DFT code, 10 runs (372 atoms): 395 to 1,055 s each on 16 vCPUs (Intel Xeon)."]}